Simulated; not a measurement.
{"formula": "Ba3P6O6N8", "space_group": "P-3", "property": "relaxed structure and formation energy", "method": {"name": "r²SCAN", "program": "dft", "known_error": "On compounds other than oxides and halides in our tests, it missed measured formation enthalpies by 0.06 eV per atom and volumes by 1.6% on average. Its competing phases and elements may have used one too. Put on one zero, their energies agreed within 0.13 meV per atom in nine of ten, but about one magnetic run in fifty ended in another state."}, "notes": ["A learned potential took the relaxation's first steps, and DFT finished it. No distortion of lower symmetry was looked for, except any that an order of spins or orbitals brings, so the crystal may be unstable against one.", "The hull is built from a list of measured and predicted phases of these elements, in the same method. Most of those were relaxed by a learned potential and then loosely by DFT, which in a few left the potential's cell as it was.", "A label such as Ba1 counts that element's sites, in the structure's order.", "The formation energy is relative to bcc Ba, black P (measured enthalpies usually start from red P or else from white P, which lies higher), O₂ molecules and N₂ molecules.", "Our list of phases has no other structure of this formula, so none was compared.", "The gap in r²SCAN is typically 20 to 30% too narrow, by our tests."], "values": {"formation_energy_eV_per_atom": -1.798, "energy_above_hull_meV_per_atom": 0, "cohesive_energy_eV_per_atom": 5.35, "band_gap_eV": 5.12, "gap_is_direct": false, "least_direct_gap_eV": 5.24, "density_g_per_cm3": 4.43, "volume_Å3_per_atom": 13.13, "magnetic_order": "none", "dimensions_of_bonding": 3, "is_polar": false, "nearest_neighbours_Å": {"P–O": 1.53, "P–N": 1.6, "Ba–O": 2.74}, "neighbours": {"Ba1": "6 O at 2.74 Å and 6 N at 3.47 Å", "Ba2": "6 O (3 at 2.79 and 3 at 2.95 Å) and 4 N (1 at 2.90 and 3 at 3.02 Å) [1 more N at 3.43 Å]", "P": "1 O at 1.53 Å and 3 N (1 at 1.60, 1 at 1.61 and 1 at 1.73 Å)", "O": "1 P at 1.53 Å and 3 Ba (1 at 2.74, 1 at 2.79 and 1 at 2.95 Å)", "N1": "3 P at 1.73 Å and 1 Ba at 2.90 Å", "N2": "2 P at 1.60 and 1.61 Å (128° apart) and 2 Ba at 3.02 and 3.47 Å"}, "shortest_distances_of_other_pairs_Å": {"Ba–P": 3.54}, "lowest_mixture_of_other_formulas": [{"formula": "Ba2P2O7", "space_group": "Pnma", "share_of_atoms": 0.41, "formation_energy_eV_per_atom": -3.018, "structure_is_from": "the Materials Project"}, {"formula": "BaP2N4", "space_group": "Pa-3", "share_of_atoms": 0.391, "formation_energy_eV_per_atom": -1.043, "structure_is_from": "the Materials Project"}, {"formula": "P3N5", "space_group": "C2/c", "share_of_atoms": 0.199, "formation_energy_eV_per_atom": -0.421, "structure_is_from": "the Materials Project"}], "energy_above_that_mixture_meV_per_atom": -69}, "measured": ["Measured at 297 K: a = 7.402 Å and c = 6.314 Å (Sedlmaier et al., Zeitschrift für Kristallographie - New Crystal Structures 227, 1, 2012; COD 8103305). The relaxed volume is 0.8% larger. In the measured cell, the relaxed fractional coordinates put every atom within 0.08 Å of its measured place.", "Measured: volume 13.03 Å³/atom (297 K, diffraction)."], "structure": {"cell": {"a": 7.419, "c": 6.333}, "sites": [["Ba", "1a", 0, 0, 0], ["Ba", "2d", "1/3", "2/3", 0.1146], ["P", "6g", 0.1763, 0.4002, 0.6027], ["O", "6g", 0.0772, 0.3679, 0.8211], ["N", "2d", "1/3", "2/3", 0.5724], ["N", "6g", 0.0229, 0.3283, 0.4019]], "relaxed_in": "r²SCAN", "before_relaxation": {"source": "a measured one from the Crystallography Open Database", "space_group": "P-3", "cell": {"a": 7.402, "c": 6.314}, "sites": [["Ba", "1a", 0, 0, 0], ["Ba", "2d", "1/3", "2/3", 0.1147], ["P", "6g", 0.1747, 0.3999, 0.6033], ["O", "6g", 0.0721, 0.3627, 0.816], ["N", "2d", "1/3", "2/3", 0.5825], ["N", "6g", 0.0193, 0.3333, 0.3927]]}}, "notes_on_the_results": {"notes": ["Through its 6 O and 6 N, Ba1 shares faces with 6 Ba, edges with 6 P, and corners with 6 P. Through its 6 O and 4 N, Ba2 shares faces with 3 Ba, edges with 3 Ba and 3 P, and corners with 9 P. Through its 1 O and 3 N, P shares edges with 2 Ba, and corners with 4 Ba and 4 P (P–N–P 119 to 128°).", "The relaxed crystal is itself among the listed phases, one from the Materials Project, and the Materials Project or the COD lists a sample in its space group.", "No moments survive from a start with parallel spins.", "The band gap is indirect, from Γ to a point near k = (0.67, −0.33, 0.4). The least direct gap lies at Γ. Here k is in the reciprocal axes of the conventional cell."]}, "run_times": {"relaxation_and_ground_state": ["r²SCAN single point (23 atoms, 36 k-points, spin-polarised): 12 s on 4 vCPUs (AMD EPYC).", "r²SCAN single point (23 atoms, 150 k-points): 5 s on 16 vCPUs (AMD EPYC).", "r²SCAN relaxation (23 atoms, 36 k-points, 6 steps): 6 s on 16 vCPUs (AMD EPYC).", "r²SCAN single point with band energies (23 atoms, 36 k-points, bands at 50 k-points): 8 s on 16 vCPUs (AMD EPYC).", "r²SCAN single point with band energies (23 atoms, 36 k-points, bands at 17 k-points): 11 s on 4 vCPUs (AMD EPYC).", "Together these used 6.6 vCPU-minutes."]}}